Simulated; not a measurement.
{"series": "A radical breaks one of a surface atom's bonds (the surface: Si(100)-(2×1), with one Cl on each dimer atom; the site: 1; the bond: to *Si (a back bond); the atom's end groups: Cl₂; the atom's bonds to the solid: 2; the atom that the radical attacks: the reacting one; the earlier steps: 1 × Cl₂)", "what_changes": "the etchant", "about": "These values are gathered from the members' own records, and the series may have further members that aren't given here. A pair of members is compared in the methods that have both. The methods disagree on it if two put it in opposite orders, each by more than any stated margin, and it's otherwise too close to tell if one is within that margin. Signs are counted likewise. A percentage is null where the mean size is within the margin. Agreement between methods doesn't show that they're right.", "quantities": [{"quantity": "the barrier from the lowest earlier minimum on the surface to the saddle, in eV", "methods_and_checks": [{"for": ["Br", "Cl", "F"], "about": "Plane-wave PAW DFT on slabs in the DFT code, with no zero-point terms. A learned potential proposed the structures, r²SCAN+rVV10 converged them, and any other method is a single point on those. For five abstractions of H from silanes and germane by H or Br atoms in the gas, whose measured activation energies are 0.03 to 0.22 eV, r²SCAN+rVV10 and HSE06-D3(BJ) gave no barrier, and CCSD(T) on r²SCAN+rVV10's paths was 67% too low, so all missed our mark. The highest step of one atom's removal didn't predict the measured activation energies of eight whole etches of Si and SiO₂, and missed our mark. Three of those, all by halogens or their atoms, had a stage for which no path to a stable product was found, and the other five were off by 0.8 eV on average (about 80%). RPBE has no dispersion term, so can put a state that dispersion binds, as it does a large adsorbed molecule, far too high. The methods' agreement is therefore also counted without it. A value “on a cluster” is a hybrid's on the slab, corrected to the named method on a cluster that is cut from it, and so isn't independent of that hybrid's."}, {"for": ["H"], "about": "Plane-wave PAW DFT on slabs in the DFT code, with no zero-point terms. A learned potential proposed the structures, r²SCAN+rVV10 converged them, and any other method is a single point on those. For five abstractions of H from silanes and germane by H or Br atoms in the gas, whose measured activation energies are 0.03 to 0.22 eV, r²SCAN+rVV10 and HSE06-D3(BJ) gave no barrier, and CCSD(T) on r²SCAN+rVV10's paths was 67% too low, so all missed our mark. The highest step of one atom's removal didn't predict the measured activation energies of eight whole etches of Si and SiO₂, and missed our mark. Three of those, all by halogens or their atoms, had a stage for which no path to a stable product was found, and the other five were off by 0.8 eV on average (about 80%). RPBE has no dispersion term, so can put a state that dispersion binds, as it does a large adsorbed molecule, far too high. The methods' agreement is therefore also counted without it."}], "members": [{"member": "Br", "note": "Its own record lists a doubt. It counts from an adsorbed form off the path, and 0.07 eV of it in r²SCAN+rVV10 is only the rise from there to the path's start. Its layer is crowded, and the value includes that strain or its relief.", "r²SCAN+rVV10": 0.16, "HSE06-D3(BJ)": 0.22, "rev-vdW-DF2": 0.11, "RPBE": 0.63, "ωB97M-V on a cluster": 0.15}, {"member": "Cl", "note": "Its own record lists a doubt. Its saddle is very loose, or another motion's. Its layer is crowded, and the value includes that strain or its relief. Its path was found by leading the etchant in along one line, and a free one may react elsewhere first.", "r²SCAN+rVV10": 0.12, "HSE06-D3(BJ)": 0.14, "rev-vdW-DF2": 0.12, "RPBE": 0.45, "ωB97M-V on a cluster": 0.01}, {"member": "F", "note": "A path with no barrier was found. A search for the etchant's first reaction there has a record of its own. Its layer is crowded, and the value includes that strain or its relief. Its path was found by leading the etchant in along one line, and a free one may react elsewhere first."}, {"member": "H", "note": "No path was found. Its layer is crowded, and the value includes that strain or its relief. In r²SCAN+rVV10 a rough line to a product, with no converged saddle, rose by 0.03 eV."}], "agreement": {"margin": 0.03, "all methods but RPBE and ωB97M-V on a cluster": {"on_each_member's_sign": {"agree": 2, "disagree": 0}, "on_each_pair's_order": {"agree": 0, "disagree": 0, "too_close_to_tell": 1}}, "all methods": {"on_each_member's_sign": {"agree": 1, "disagree": 0, "too_close_to_tell": 1}, "on_each_pair's_order": {"agree": 0, "disagree": 0, "too_close_to_tell": 1}}, "HSE06-D3(BJ) against r²SCAN+rVV10": {"on_each_member's_sign": {"agree": 2, "disagree": 0}, "on_each_pair's_order": {"agree": 1, "disagree": 0}, "mean_difference": 0.04, "mean_absolute_difference_as_percent_of_the_mean_size": 28.6, "mean_absolute_difference_in_changes_between_members_as_percent_of_their_mean_size": 100.0}, "rev-vdW-DF2 against r²SCAN+rVV10": {"on_each_member's_sign": {"agree": 2, "disagree": 0}, "on_each_pair's_order": {"agree": 0, "disagree": 0, "too_close_to_tell": 1}, "mean_difference": -0.025, "mean_absolute_difference_as_percent_of_the_mean_size": 17.9, "mean_absolute_difference_in_changes_between_members_as_percent_of_their_mean_size": 125.0}, "RPBE against r²SCAN+rVV10": {"on_each_member's_sign": {"agree": 2, "disagree": 0}, "on_each_pair's_order": {"agree": 1, "disagree": 0}, "mean_difference": 0.4, "mean_absolute_difference_as_percent_of_the_mean_size": 285.7, "mean_absolute_difference_in_changes_between_members_as_percent_of_their_mean_size": 350.0}, "ωB97M-V on a cluster against r²SCAN+rVV10": {"on_each_member's_sign": {"agree": 1, "disagree": 0, "too_close_to_tell": 1}, "on_each_pair's_order": {"agree": 1, "disagree": 0}, "mean_difference": -0.06, "mean_absolute_difference_as_percent_of_the_mean_size": 42.9, "mean_absolute_difference_in_changes_between_members_as_percent_of_their_mean_size": 250.0}}}, {"quantity": "the largest rise on the whole way from the reactants to the products, any desorption included, in eV", "methods_and_checks": [{"for": ["Br", "Cl", "F"], "about": "Plane-wave PAW DFT on slabs in the DFT code, with no zero-point terms. A learned potential proposed the structures, r²SCAN+rVV10 converged them, and any other method is a single point on those. For five abstractions of H from silanes and germane by H or Br atoms in the gas, whose measured activation energies are 0.03 to 0.22 eV, r²SCAN+rVV10 and HSE06-D3(BJ) gave no barrier, and CCSD(T) on r²SCAN+rVV10's paths was 67% too low, so all missed our mark. The highest step of one atom's removal didn't predict the measured activation energies of eight whole etches of Si and SiO₂, and missed our mark. Three of those, all by halogens or their atoms, had a stage for which no path to a stable product was found, and the other five were off by 0.8 eV on average (about 80%). RPBE has no dispersion term, so can put a state that dispersion binds, as it does a large adsorbed molecule, far too high. The methods' agreement is therefore also counted without it. A value “on a cluster” is a hybrid's on the slab, corrected to the named method on a cluster that is cut from it, and so isn't independent of that hybrid's."}, {"for": ["H"], "about": "Plane-wave PAW DFT on slabs in the DFT code, with no zero-point terms. A learned potential proposed the structures, r²SCAN+rVV10 converged them, and any other method is a single point on those. For five abstractions of H from silanes and germane by H or Br atoms in the gas, whose measured activation energies are 0.03 to 0.22 eV, r²SCAN+rVV10 and HSE06-D3(BJ) gave no barrier, and CCSD(T) on r²SCAN+rVV10's paths was 67% too low, so all missed our mark. The highest step of one atom's removal didn't predict the measured activation energies of eight whole etches of Si and SiO₂, and missed our mark. Three of those, all by halogens or their atoms, had a stage for which no path to a stable product was found, and the other five were off by 0.8 eV on average (about 80%). RPBE has no dispersion term, so can put a state that dispersion binds, as it does a large adsorbed molecule, far too high. The methods' agreement is therefore also counted without it."}], "members": [{"member": "Br", "note": "Its own record lists a doubt. It counts from an adsorbed form off the path, and 0.07 eV of it in r²SCAN+rVV10 is only the rise from there to the path's start. Its layer is crowded, and the value includes that strain or its relief.", "r²SCAN+rVV10": 0.16, "HSE06-D3(BJ)": 0.22, "rev-vdW-DF2": 0.11, "RPBE": 0.63, "ωB97M-V on a cluster": 0.15}, {"member": "Cl", "note": "Its own record lists a doubt. Its saddle is very loose, or another motion's. Its layer is crowded, and the value includes that strain or its relief. Its path was found by leading the etchant in along one line, and a free one may react elsewhere first.", "r²SCAN+rVV10": 0.12, "HSE06-D3(BJ)": 0.14, "rev-vdW-DF2": 0.12, "RPBE": 0.45, "ωB97M-V on a cluster": 0.01}, {"member": "F", "note": "A path with no barrier was found. The rise from the adsorbed complex is unknown. A search for the etchant's first reaction there has a record of its own. Its layer is crowded, and the value includes that strain or its relief. Its path was found by leading the etchant in along one line, and a free one may react elsewhere first."}, {"member": "H", "note": "No path was found. Its layer is crowded, and the value includes that strain or its relief. In r²SCAN+rVV10 a rough line to a product, with no converged saddle, rose by 0.03 eV, before any desorption."}], "agreement": {"margin": 0.03, "all methods but RPBE and ωB97M-V on a cluster": {"on_each_member's_sign": {"agree": 2, "disagree": 0}, "on_each_pair's_order": {"agree": 0, "disagree": 0, "too_close_to_tell": 1}}, "all methods": {"on_each_member's_sign": {"agree": 1, "disagree": 0, "too_close_to_tell": 1}, "on_each_pair's_order": {"agree": 0, "disagree": 0, "too_close_to_tell": 1}}, "HSE06-D3(BJ) against r²SCAN+rVV10": {"on_each_member's_sign": {"agree": 2, "disagree": 0}, "on_each_pair's_order": {"agree": 1, "disagree": 0}, "mean_difference": 0.04, "mean_absolute_difference_as_percent_of_the_mean_size": 28.6, "mean_absolute_difference_in_changes_between_members_as_percent_of_their_mean_size": 100.0}, "rev-vdW-DF2 against r²SCAN+rVV10": {"on_each_member's_sign": {"agree": 2, "disagree": 0}, "on_each_pair's_order": {"agree": 0, "disagree": 0, "too_close_to_tell": 1}, "mean_difference": -0.025, "mean_absolute_difference_as_percent_of_the_mean_size": 17.9, "mean_absolute_difference_in_changes_between_members_as_percent_of_their_mean_size": 125.0}, "RPBE against r²SCAN+rVV10": {"on_each_member's_sign": {"agree": 2, "disagree": 0}, "on_each_pair's_order": {"agree": 1, "disagree": 0}, "mean_difference": 0.4, "mean_absolute_difference_as_percent_of_the_mean_size": 285.7, "mean_absolute_difference_in_changes_between_members_as_percent_of_their_mean_size": 350.0}, "ωB97M-V on a cluster against r²SCAN+rVV10": {"on_each_member's_sign": {"agree": 1, "disagree": 0, "too_close_to_tell": 1}, "on_each_pair's_order": {"agree": 1, "disagree": 0}, "mean_difference": -0.06, "mean_absolute_difference_as_percent_of_the_mean_size": 42.9, "mean_absolute_difference_in_changes_between_members_as_percent_of_their_mean_size": 250.0}}}, {"quantity": "the saddle's energy from the gas, in eV", "methods_and_checks": [{"for": ["Br", "Cl", "F"], "about": "Plane-wave PAW DFT on slabs in the DFT code, with no zero-point terms. A learned potential proposed the structures, r²SCAN+rVV10 converged them, and any other method is a single point on those. For five abstractions of H from silanes and germane by H or Br atoms in the gas, whose measured activation energies are 0.03 to 0.22 eV, r²SCAN+rVV10 and HSE06-D3(BJ) gave no barrier, and CCSD(T) on r²SCAN+rVV10's paths was 67% too low, so all missed our mark. The highest step of one atom's removal didn't predict the measured activation energies of eight whole etches of Si and SiO₂, and missed our mark. Three of those, all by halogens or their atoms, had a stage for which no path to a stable product was found, and the other five were off by 0.8 eV on average (about 80%). RPBE has no dispersion term, so can put a state that dispersion binds, as it does a large adsorbed molecule, far too high. The methods' agreement is therefore also counted without it. A value “on a cluster” is a hybrid's on the slab, corrected to the named method on a cluster that is cut from it, and so isn't independent of that hybrid's."}, {"for": ["H"], "about": "Plane-wave PAW DFT on slabs in the DFT code, with no zero-point terms. A learned potential proposed the structures, r²SCAN+rVV10 converged them, and any other method is a single point on those. For five abstractions of H from silanes and germane by H or Br atoms in the gas, whose measured activation energies are 0.03 to 0.22 eV, r²SCAN+rVV10 and HSE06-D3(BJ) gave no barrier, and CCSD(T) on r²SCAN+rVV10's paths was 67% too low, so all missed our mark. The highest step of one atom's removal didn't predict the measured activation energies of eight whole etches of Si and SiO₂, and missed our mark. Three of those, all by halogens or their atoms, had a stage for which no path to a stable product was found, and the other five were off by 0.8 eV on average (about 80%). RPBE has no dispersion term, so can put a state that dispersion binds, as it does a large adsorbed molecule, far too high. The methods' agreement is therefore also counted without it."}], "members": [{"member": "Br", "note": "Its own record lists a doubt. Its layer is crowded, and the value includes that strain or its relief.", "r²SCAN+rVV10": -0.2, "HSE06-D3(BJ)": -0.07, "rev-vdW-DF2": -0.34, "RPBE": 0.45, "ωB97M-V on a cluster": 0.04}, {"member": "Cl", "note": "Its own record lists a doubt. Its saddle is very loose, or another motion's. Its layer is crowded, and the value includes that strain or its relief. Its path was found by leading the etchant in along one line, and a free one may react elsewhere first.", "r²SCAN+rVV10": -0.32, "HSE06-D3(BJ)": -0.19, "rev-vdW-DF2": -0.45, "RPBE": 0.13, "ωB97M-V on a cluster": -0.12}, {"member": "F", "note": "A path with no barrier was found. A search for the etchant's first reaction there has a record of its own. Its layer is crowded, and the value includes that strain or its relief. Its path was found by leading the etchant in along one line, and a free one may react elsewhere first."}, {"member": "H", "note": "No path was found. Its layer is crowded, and the value includes that strain or its relief. In r²SCAN+rVV10 a rough line to a product, with no converged saddle, had its top at -0.05 eV."}], "agreement": {"margin": 0.03, "all methods but RPBE and ωB97M-V on a cluster": {"on_each_member's_sign": {"agree": 2, "disagree": 0}, "on_each_pair's_order": {"agree": 1, "disagree": 0}}, "all methods": {"on_each_member's_sign": {"agree": 0, "disagree": 2}, "on_each_pair's_order": {"agree": 1, "disagree": 0}}, "HSE06-D3(BJ) against r²SCAN+rVV10": {"on_each_member's_sign": {"agree": 2, "disagree": 0}, "on_each_pair's_order": {"agree": 1, "disagree": 0}, "mean_difference": 0.13, "mean_absolute_difference_as_percent_of_the_mean_size": 50.0, "mean_absolute_difference_in_changes_between_members_as_percent_of_their_mean_size": 0.0}, "rev-vdW-DF2 against r²SCAN+rVV10": {"on_each_member's_sign": {"agree": 2, "disagree": 0}, "on_each_pair's_order": {"agree": 1, "disagree": 0}, "mean_difference": -0.135, "mean_absolute_difference_as_percent_of_the_mean_size": 51.9, "mean_absolute_difference_in_changes_between_members_as_percent_of_their_mean_size": 8.3}, "RPBE against r²SCAN+rVV10": {"on_each_member's_sign": {"agree": 0, "disagree": 2}, "on_each_pair's_order": {"agree": 1, "disagree": 0}, "mean_difference": 0.55, "mean_absolute_difference_as_percent_of_the_mean_size": 211.5, "mean_absolute_difference_in_changes_between_members_as_percent_of_their_mean_size": 166.7}, "ωB97M-V on a cluster against r²SCAN+rVV10": {"on_each_member's_sign": {"agree": 1, "disagree": 1}, "on_each_pair's_order": {"agree": 1, "disagree": 0}, "mean_difference": 0.22, "mean_absolute_difference_as_percent_of_the_mean_size": 84.6, "mean_absolute_difference_in_changes_between_members_as_percent_of_their_mean_size": 33.3}}}, {"quantity": "the adsorption energy, in eV", "methods_and_checks": [{"for": ["Br", "Cl", "F"], "about": "Plane-wave PAW DFT on slabs in the DFT code, with no zero-point terms. A learned potential proposed the structures, r²SCAN+rVV10 converged them, and any other method is a single point on those. For five abstractions of H from silanes and germane by H or Br atoms in the gas, whose measured activation energies are 0.03 to 0.22 eV, r²SCAN+rVV10 and HSE06-D3(BJ) gave no barrier, and CCSD(T) on r²SCAN+rVV10's paths was 67% too low, so all missed our mark. The highest step of one atom's removal didn't predict the measured activation energies of eight whole etches of Si and SiO₂, and missed our mark. Three of those, all by halogens or their atoms, had a stage for which no path to a stable product was found, and the other five were off by 0.8 eV on average (about 80%). RPBE has no dispersion term, so can put a state that dispersion binds, as it does a large adsorbed molecule, far too high. The methods' agreement is therefore also counted without it. A value “on a cluster” is a hybrid's on the slab, corrected to the named method on a cluster that is cut from it, and so isn't independent of that hybrid's."}, {"for": ["H"], "about": "Plane-wave PAW DFT on slabs in the DFT code, with no zero-point terms. A learned potential proposed the structures, r²SCAN+rVV10 converged them, and any other method is a single point on those. For five abstractions of H from silanes and germane by H or Br atoms in the gas, whose measured activation energies are 0.03 to 0.22 eV, r²SCAN+rVV10 and HSE06-D3(BJ) gave no barrier, and CCSD(T) on r²SCAN+rVV10's paths was 67% too low, so all missed our mark. The highest step of one atom's removal didn't predict the measured activation energies of eight whole etches of Si and SiO₂, and missed our mark. Three of those, all by halogens or their atoms, had a stage for which no path to a stable product was found, and the other five were off by 0.8 eV on average (about 80%). RPBE has no dispersion term, so can put a state that dispersion binds, as it does a large adsorbed molecule, far too high. The methods' agreement is therefore also counted without it."}], "members": [{"member": "Br", "note": "Its own record lists a doubt. Its layer is crowded, and the value includes that strain or its relief.", "r²SCAN+rVV10": -0.36, "HSE06-D3(BJ)": -0.29, "rev-vdW-DF2": -0.45, "RPBE": -0.19, "ωB97M-V on a cluster": -0.11}, {"member": "Cl", "note": "Its own record lists a doubt. Its layer is crowded, and the value includes that strain or its relief.", "r²SCAN+rVV10": -0.44, "HSE06-D3(BJ)": -0.33, "rev-vdW-DF2": -0.58, "RPBE": -0.31, "ωB97M-V on a cluster": -0.13}, {"member": "F", "note": "Its own record lists a doubt. A search for the etchant's first reaction there has a record of its own. Its layer is crowded, and the value includes that strain or its relief.", "r²SCAN+rVV10": -0.76, "HSE06-D3(BJ)": -0.46, "rev-vdW-DF2": -1.12, "RPBE": -0.8, "ωB97M-V on a cluster": -0.3}, {"member": "H", "note": "Its own record lists a doubt. Its layer is crowded, and the value includes that strain or its relief.", "r²SCAN+rVV10": -0.07, "HSE06-D3(BJ)": -0.02, "rev-vdW-DF2": -0.09, "RPBE": -0.01}], "agreement": {"margin": 0.03, "all methods but RPBE and ωB97M-V on a cluster": {"on_each_member's_sign": {"agree": 3, "disagree": 0, "too_close_to_tell": 1}, "on_each_pair's_order": {"agree": 6, "disagree": 0}}, "all methods": {"on_each_member's_sign": {"agree": 3, "disagree": 0, "too_close_to_tell": 1}, "on_each_pair's_order": {"agree": 5, "disagree": 0, "too_close_to_tell": 1}}, "HSE06-D3(BJ) against r²SCAN+rVV10": {"on_each_member's_sign": {"agree": 3, "disagree": 0, "too_close_to_tell": 1}, "on_each_pair's_order": {"agree": 6, "disagree": 0}, "mean_difference": 0.133, "mean_absolute_difference_as_percent_of_the_mean_size": 32.5, "mean_absolute_difference_in_changes_between_members_as_percent_of_their_mean_size": 36.7}, "rev-vdW-DF2 against r²SCAN+rVV10": {"on_each_member's_sign": {"agree": 4, "disagree": 0}, "on_each_pair's_order": {"agree": 6, "disagree": 0}, "mean_difference": -0.153, "mean_absolute_difference_as_percent_of_the_mean_size": 37.4, "mean_absolute_difference_in_changes_between_members_as_percent_of_their_mean_size": 49.8}, "RPBE against r²SCAN+rVV10": {"on_each_member's_sign": {"agree": 3, "disagree": 0, "too_close_to_tell": 1}, "on_each_pair's_order": {"agree": 6, "disagree": 0}, "mean_difference": 0.08, "mean_absolute_difference_as_percent_of_the_mean_size": 24.5, "mean_absolute_difference_in_changes_between_members_as_percent_of_their_mean_size": 32.6}, "ωB97M-V on a cluster against r²SCAN+rVV10": {"on_each_member's_sign": {"agree": 3, "disagree": 0}, "on_each_pair's_order": {"agree": 2, "disagree": 0, "too_close_to_tell": 1}, "mean_difference": 0.34, "mean_absolute_difference_as_percent_of_the_mean_size": 65.4, "mean_absolute_difference_in_changes_between_members_as_percent_of_their_mean_size": 52.5}}}, {"quantity": "the reaction energy, in eV", "methods_and_checks": [{"for": ["Br", "Cl", "F"], "about": "Plane-wave PAW DFT on slabs in the DFT code, with no zero-point terms. A learned potential proposed the structures, r²SCAN+rVV10 converged them, and any other method is a single point on those. For five abstractions of H from silanes and germane by H or Br atoms in the gas, whose measured activation energies are 0.03 to 0.22 eV, r²SCAN+rVV10 and HSE06-D3(BJ) gave no barrier, and CCSD(T) on r²SCAN+rVV10's paths was 67% too low, so all missed our mark. The highest step of one atom's removal didn't predict the measured activation energies of eight whole etches of Si and SiO₂, and missed our mark. Three of those, all by halogens or their atoms, had a stage for which no path to a stable product was found, and the other five were off by 0.8 eV on average (about 80%). RPBE has no dispersion term, so can put a state that dispersion binds, as it does a large adsorbed molecule, far too high. The methods' agreement is therefore also counted without it. A value “on a cluster” is a hybrid's on the slab, corrected to the named method on a cluster that is cut from it, and so isn't independent of that hybrid's."}, {"for": ["H"], "about": "Plane-wave PAW DFT on slabs in the DFT code, with no zero-point terms. A learned potential proposed the structures, r²SCAN+rVV10 converged them, and any other method is a single point on those. For five abstractions of H from silanes and germane by H or Br atoms in the gas, whose measured activation energies are 0.03 to 0.22 eV, r²SCAN+rVV10 and HSE06-D3(BJ) gave no barrier, and CCSD(T) on r²SCAN+rVV10's paths was 67% too low, so all missed our mark. The highest step of one atom's removal didn't predict the measured activation energies of eight whole etches of Si and SiO₂, and missed our mark. Three of those, all by halogens or their atoms, had a stage for which no path to a stable product was found, and the other five were off by 0.8 eV on average (about 80%). RPBE has no dispersion term, so can put a state that dispersion binds, as it does a large adsorbed molecule, far too high. The methods' agreement is therefore also counted without it."}], "members": [{"member": "Br", "note": "Its own record lists a doubt. Its layer is crowded, and the value includes that strain or its relief.", "r²SCAN+rVV10": -1.93, "HSE06-D3(BJ)": -1.91, "rev-vdW-DF2": -1.76, "RPBE": -1.09, "ωB97M-V on a cluster": -1.79}, {"member": "Cl", "note": "Its own record lists a doubt. Its layer is crowded, and the value includes that strain or its relief.", "r²SCAN+rVV10": -2.63, "HSE06-D3(BJ)": -2.57, "rev-vdW-DF2": -2.47, "RPBE": -1.9, "ωB97M-V on a cluster": -2.58}, {"member": "F", "note": "Its own record lists a doubt. A search for the etchant's first reaction there has a record of its own. Its layer is crowded, and the value includes that strain or its relief.", "r²SCAN+rVV10": -4.94, "HSE06-D3(BJ)": -4.64, "rev-vdW-DF2": -4.87, "RPBE": -4.45, "ωB97M-V on a cluster": -4.77}, {"member": "H", "note": "Its own record lists a doubt. Its layer is crowded, and the value includes that strain or its relief.", "r²SCAN+rVV10": -2.39, "HSE06-D3(BJ)": -2.27, "rev-vdW-DF2": -2.33, "RPBE": -2.21}], "agreement": {"margin": 0.03, "all methods but RPBE and ωB97M-V on a cluster": {"on_each_member's_sign": {"agree": 4, "disagree": 0}, "on_each_pair's_order": {"agree": 6, "disagree": 0}}, "all methods": {"on_each_member's_sign": {"agree": 4, "disagree": 0}, "on_each_pair's_order": {"agree": 5, "disagree": 1}}, "HSE06-D3(BJ) against r²SCAN+rVV10": {"on_each_member's_sign": {"agree": 4, "disagree": 0}, "on_each_pair's_order": {"agree": 6, "disagree": 0}, "mean_difference": 0.125, "mean_absolute_difference_as_percent_of_the_mean_size": 4.2, "mean_absolute_difference_in_changes_between_members_as_percent_of_their_mean_size": 9.7}, "rev-vdW-DF2 against r²SCAN+rVV10": {"on_each_member's_sign": {"agree": 4, "disagree": 0}, "on_each_pair's_order": {"agree": 6, "disagree": 0}, "mean_difference": 0.115, "mean_absolute_difference_as_percent_of_the_mean_size": 3.9, "mean_absolute_difference_in_changes_between_members_as_percent_of_their_mean_size": 4.5}, "RPBE against r²SCAN+rVV10": {"on_each_member's_sign": {"agree": 4, "disagree": 0}, "on_each_pair's_order": {"agree": 5, "disagree": 1}, "mean_difference": 0.56, "mean_absolute_difference_as_percent_of_the_mean_size": 18.8, "mean_absolute_difference_in_changes_between_members_as_percent_of_their_mean_size": 23.9}, "ωB97M-V on a cluster against r²SCAN+rVV10": {"on_each_member's_sign": {"agree": 3, "disagree": 0}, "on_each_pair's_order": {"agree": 3, "disagree": 0}, "mean_difference": 0.12, "mean_absolute_difference_as_percent_of_the_mean_size": 3.8, "mean_absolute_difference_in_changes_between_members_as_percent_of_their_mean_size": 4.0}}}]}